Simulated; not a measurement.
{"formula": "Sm3Si6N11", "space_group": "P4bm", "property": "electric field gradients and quadrupole couplings", "method": {"name": "r²SCAN", "program": "our DFT code", "known_error": "In our tests on 74 crystals, 83 quadrupole couplings of various elements lay typically 10% from the measured ones, and within 25% four times in five, though small ones can be far off."}, "notes": ["The gradients are for atoms at rest. Vzz is the tensor's principal value of largest size. A coupling is the size of eQVzz/h, for the isotope's tabulated quadrupole moment Q (Stone, IAEA, INDC(NDS)-0833, 2021). A site's number counts its element's sites in the structure's order.", "Any hyperfine field from the 4f moments of Sm is left out.", "The remaining notes are on the crystal's structure and ground state.", "Sm is calculated as trivalent, with its 4f electrons held in the core, so their moment and levels are left out. Its PAW file is pslibrary's, regenerated with an added f projector that was set by agreement with VASP.", "Sm's empty 4f level may really lie below the conduction band, and narrow the gap.", "The gap in r²SCAN is usually too narrow, unless a real 4f level lies inside it."], "caution": "Some of these results are doubtful; see the notes after them.", "values": {"sites": {"Sm1": {"Vzz_1e21_V_per_m2": null}, "Sm2": {"Vzz_1e21_V_per_m2": null}, "Si1": {"Vzz_1e21_V_per_m2": -2.33, "asymmetry": 0.75}, "Si2": {"Vzz_1e21_V_per_m2": 1.86, "asymmetry": 0.14}, "N1": {"Vzz_1e21_V_per_m2": -2.67, "asymmetry": 0.7, "Vzz_axis": "along c", "isotope": "14N", "quadrupole_coupling_size_MHz": 1.32, "highest_NQR_line_MHz": 1.22}, "N2": {"Vzz_1e21_V_per_m2": -3.27, "asymmetry": 0.06, "Vzz_axis": "at 83° to its shortest bond (to Si)", "isotope": "14N", "quadrupole_coupling_size_MHz": 1.61, "highest_NQR_line_MHz": 1.24}, "N3": {"Vzz_1e21_V_per_m2": 1.83, "asymmetry": 0.28, "Vzz_axis": "at 32° to its shortest bond (to Si)", "isotope": "14N", "quadrupole_coupling_size_MHz": 0.903, "highest_NQR_line_MHz": 0.74}, "N4": {"Vzz_1e21_V_per_m2": 1.69, "asymmetry": 0.17, "Vzz_axis": "at 32° to its shortest bond (to Si)", "isotope": "14N", "quadrupole_coupling_size_MHz": 0.834, "highest_NQR_line_MHz": 0.66}}}, "structure": {"cell": {"a": 10.004, "c": 4.854}, "sites": [["Sm", "2a", 0, 0, 0], ["Sm", "4c", 0.1821, 0.6821, 0.0159], ["Si", "4c", 0.3819, 0.8819, 0.0605], ["Si", "8d", 0.0793, 0.2088, 0.5494], ["N", "2b", 0.5, 0, 0.0907], ["N", "4c", 0.3472, 0.8472, 0.7134], ["N", "8d", 0.0773, 0.2271, 0.1958], ["N", "8d", 0.0796, 0.8199, 0.6651]], "relaxed_in": "r²SCAN", "starting_structure": "a calculated one from the Materials Project"}, "ground_state": {"method": "r²SCAN", "program": "our DFT code", "energy_above_hull_meV_per_atom": 0, "magnetic_order_without_4f_moments": "none"}, "notes_on_the_results": {"notes": ["In 10²¹ V/m², Vzz comes out as +18.9 (asymmetry 0.00) at Sm1 and +12.2 (asymmetry 0.33) at Sm2. That isn't given as a value, since the 4f electrons are frozen as a round shell, which leaves out their own gradient.", "By Löwdin's projections, N1's p orbital along the axis of Vzz holds 1.63 electrons, and the two across it 1.48 each on average; N2's p orbital along the axis of Vzz holds 1.65 electrons, and the two across it 1.47 each on average; N3's p orbital along the axis of Vzz holds 1.43 electrons, and the two across it 1.54 each on average. These counts move charge from anions to cations, so they compare only between sites with like neighbours, and to about 0.03 electron. In our tests an imbalance of under 0.2 electron followed the gradient poorly."]}, "run_times": {"this_property": ["Our DFT code, r²SCAN single point with electric field gradients (40 atoms, 80 k-points): 17 s on 16 vCPUs (AMD EPYC).", "Our DFT code, r²SCAN single point (40 atoms, 80 k-points): 26 s on 16 vCPUs (AMD EPYC).", "Together these used 11 vCPU-minutes."]}}